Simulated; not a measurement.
{"formula": "MgHf2Zr2", "space_group": "Cmcm", "property": "electric field gradients and quadrupole couplings", "method": {"name": "r²SCAN", "program": "dft", "known_error": "In our tests on 74 crystals, none a known magnet or with a U, 83 quadrupole couplings lay typically 10% from the measured ones, but small ones can be far off, and in four salts with nearly degenerate d orbitals Fe's Mössbauer splittings were mostly 1.6 to 3 times too large."}, "notes": ["The gradients are for atoms at rest. Vzz is the tensor's principal value of largest size. A coupling is the size of eQVzz/h, for the isotope's tabulated quadrupole moment Q (Stone, IAEA, INDC(NDS)-0833, 2021).", "Spin–orbit coupling is left out, which can move the gradients at and beside Hf. In our tests it moved some heavy elements' by next to nothing, and Bi's in Bi₂Se₃ by over half.", "The gradients are those of the magnetic state, whose order, uneven filling of the orbitals or slight distortion can give a site a gradient or an asymmetry that the structure's symmetry forbids. Where it makes a site's atoms differ, the largest is given. An NQR line leaves out the hyperfine field of that order, which would split it."], "caution": "Some of these results are doubtful; see the notes after them.", "structure": {"cell": {"a": 16.092, "b": 5.494, "c": 5.141}, "sites": [["Mg", "4c", 0, 0.1789, 0.25], ["Hf", "8g", 0.2034, 0.1645, 0.25], ["Zr", "8g", 0.1038, 0.6811, 0.25]], "relaxed_in": "r²SCAN", "starting_structure": "a calculated one from the Alexandria database"}, "values": {"sites": {"Mg": {"Vzz_1e21_V_per_m2": -0.86, "asymmetry": 0.18, "Vzz_axis": "along a (towards a neighbouring Hf)", "isotope": "25Mg", "quadrupole_coupling_size_MHz": 4.12, "highest_NQR_line_MHz": 1.23}, "Hf": {"Vzz_1e21_V_per_m2": 9.43, "asymmetry": 0.7, "isotope": "177Hf", "quadrupole_coupling_size_MHz": 768, "highest_NQR_line_MHz": 156}, "Zr": {"Vzz_1e21_V_per_m2": -2.51, "asymmetry": 0.48, "isotope": "91Zr", "quadrupole_coupling_size_MHz": 10.7, "highest_NQR_line_MHz": 3.07}}}, "ground_state": {"method": "r²SCAN", "program": "dft", "energy_above_hull_meV_per_atom": 55, "magnetic_order": "ferromagnetic", "kind_of_order_is_decided_in_this_method": false}, "notes_on_the_results": {"notes": ["At Hf and Zr, a coarser mesh of k-points may change the gradient by up to a quarter, or by 0.04 × 10²¹ V/m² where it is small.", "The remaining notes are on the crystal's structure and ground state.", "The magnetic order is undecided, since the lowest states are too close to rank with confidence. DFT often gives a metal weak moments that the real one lacks, so this one's may not be real."]}, "run_times": {"this_property": ["r²SCAN single point with electric field gradients, 2 runs (10 atoms, spin-polarised): 51 s (864 k-points) and 1.8 min (1,650 k-points) on 16 vCPUs (AMD EPYC)."]}}